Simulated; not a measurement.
{"formula": "SrCa3Mg8", "space_group": "R3m", "property": "surface energy and work function", "of": {"face": "(1 0 -1 1)", "terminations": ["Ca, with 3 Mg at 0.33 Å, Ca at 0.66 Å, Mg at 1.67 Å and Ca at 2.66 Å beneath it as cut", "Mg, with Sr at 1.00 Å beneath it as cut"]}, "method": {"name": "r²SCAN on a slab", "program": "dft", "known_error": "In our r²SCAN tests, work functions were 0.2 eV too low on average and up to 0.7 (37 faces of 16 crystals), and five elements' mean surface energies within 21% of measurement; compounds' are untested."}, "notes": ["The surface stress is rough: in our test on one face of a metal, it went from 0.8 to 1.9 N/m with the mesh and the thickness.", "The cut breaks 16.9 Ca–Mg (3.67 to 3.75 Å), 10.7 Mg–Mg (3.11 to 3.15 Å), 6.1 Sr–Mg (3.68 to 3.71 Å), 3.1 Sr–Ca (3.86 Å) and 1.5 Ca–Ca (3.83 Å) bonds per nm², for the two new faces together.", "The slab's two sides differ, so its energy and stress are their means, and any pair of numbers is in the order of the terminations.", "The slab is bare and stoichiometric. A learned potential (PET-OMat) chose its cut and starting positions, from which r²SCAN relaxed it, with its middle held. A reconstruction may have been missed, and no other thickness was tried."], "structure": {"cell": {"a": 6.272, "c": 30.747}, "sites": [["Sr", "3a", 0, 0, 0], ["Ca", "3a", 0, 0, 0.1258], ["Ca", "3a", 0, 0, 0.4996], ["Ca", "3a", 0, 0, 0.6236], ["Mg", "3a", 0, 0, 0.3121], ["Mg", "3a", 0, 0, 0.8124], ["Mg", "9b", 0.1663, 0.8337, 0.3968], ["Mg", "9b", 0.1674, 0.8326, 0.8946]], "relaxed_in": "r²SCAN", "starting_structure": "a calculated one from the Alexandria database", "slab": {"atoms": 24, "thickness_A": 10.7, "surface_cell": {"a": 6.27, "b": 10.87, "gamma": 106.8}}}, "values": {"mean_surface_energy_J_per_m2": 0.7, "work_function_eV": [3.2, 3.15], "mean_tensile_surface_stress_averaged_over_directions_N_per_m": 0.3, "outer_atoms_move_out_from_slab_middle_A": [{"Ca": -0.12}, {"Mg": -0.26}]}, "ground_state": {"method": "r²SCAN", "program": "dft", "energy_above_hull_meV_per_atom": 7, "magnetic_order": "none"}, "notes_on_the_results": {"notes": ["Another cut of this face gives 0.7 J/m², as the mean of its two sides."]}, "run_times": {"this_property": ["The learned potential PET-OMat, first guess at the structure, which DFT may not use (12 atoms): 9 s on 4 vCPUs (AMD EPYC).", "The learned potential PET-OMat, screening and relaxations of candidate slabs, 3 runs (at most 112 atoms): from 40 s (1 face) to 2.6 min (12 faces) on 16 vCPUs, summing to 4.5 min.", "r²SCAN relaxation in a fixed cell, 6 runs (cell with vacuum, 4 steps): from 20 s (24 atoms, 36 k-points) to 89 s (48 atoms, 24 k-points) on 16 vCPUs (AMD EPYC), summing to 4.3 min.", "r²SCAN single point, 10 runs: from 13 s (24 atoms, 81 k-points, cell with vacuum) to 2.0 min (24 atoms, 315 k-points) on 16 vCPUs (AMD EPYC), summing to 7.8 min.", "Together these used 4.4 vCPU-hours.", "These runs were for 6 cuts of its faces together."]}}